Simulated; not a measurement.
{"step": "Al(acac)* → Al* + acac*", "abbreviations": {"acac": "acetylacetonate, C5H7O2"}, "face": "Pt(111)", "about": "Part of a network of reactions for the thermal atomic layer deposition of Pt on itself. The slab was cut from the crystal at rev-vdW-DF2's lattice (a = 3.954 Å), and is 6.8 Å thick, with its lowest 50% of atoms held. In rev-vdW-DF2's tests of this slab with Cl, CO and an adatom, a finer k-mesh than the energies' moved an energy of adsorption by up to 0.02 eV (1.5%), a wider cell (where the site was the same) by 0.03 eV (1.7%), and more held layers by 0.04 eV (2.7%), where the percentages are of those energies' mean size.", "method": "Plane-wave PAW DFT in our DFT code. rev-vdW-DF2 made the structures and vibrations, from starts that learned potentials proposed, and r²SCAN+rVV10, optB88-vdW and RPBE are single points on those structures. optB88-vdW is close kin to rev-vdW-DF2, so their agreement shows little, and RPBE has no dispersion, so it binds large fragments too weakly. A star marks what is adsorbed. Each fragment is alone in its cell on a clean face, where a film that grows is crowded and rough. Energies are electronic, with no zero-point energy unless they say so. The slab is Pt76, with its lowest 38 atoms held, in a cell of 1.29 nm² by 25 Å, with a dipole correction. Its k-mesh is 2×2 shifted for structures and 3×3 shifted for energies, which are extrapolated from a Gaussian smearing of 0.2 eV. Each energy had a search for lower electronic states. rev-vdW-DF2's also tested for a magnet, and the other methods have spin only where it found one. Wavenumbers are with the slab held still, so by the reduced mass the stretch of a bond to one of its atoms is too low, by up to about half where that atom is much the lighter. Reactants and products are each at their lowest found, and apart, from runs that aren't among those timed here. Atoms count as bonded within 1.22 times the sum of their covalent radii plus 0.1 Å, and hollows of different stacking aren't told apart.", "search": "The learned potential PET-MAD began 32 scans, and refined the lowest, which it also tried at 24 other places. Another learned potential climbed from 32 copies of the lowest tops. DFT tried 2 of the lowest paths, and a lower one may exist. Moves between sites and conformers are taken to be faster than the step. One calculator jumped between all these structures, which is the likely cause of any warning on its trajectory's energy.", "known_errors": ["Against 15 barriers of small molecules on Ru, Rh, Ir and NiAl, derived from measurements (three are those of functionals that match molecular beams, one of them RPBE), the mean absolute error was 0.41 eV (46% of the mean size) in rev-vdW-DF2, 0.50 (55%) in r²SCAN+rVV10, 0.35 (39%) in optB88-vdW and 0.16 (18%) in RPBE. On average rev-vdW-DF2 put the 7 from the gas 0.56 eV (77%) too low, the 5 splittings on the surface 0.29 eV (31%) too low and the 3 recombinations 0.28 eV (22%) too high. In rev-vdW-DF2, 29 differences between them of over 0.2 eV (0.87 on average) were 58% off, and 86% had the right sign. So rev-vdW-DF2 missed our pass mark (0.2 eV and 25%, with differences under 50% off and 85% right in sign). RPBE met it. Trends between faces are barely tested. No measured case had a halogen, a precursor or a large ligand, or was on Mo or a silicide.", "In all 26 whole reactions that were checked against tabulated enthalpies (of metal halides, carbonyls and RuO₄), all four methods put the way from the gaseous precursor to the film too far uphill, by a mean 1.6 to 1.9 eV a molecule (47% to 57% of the mean size). Their spread doesn't show this error, and how it's shared among the steps is unknown.", "A random 162 steps were searched again on PET-MAD alone, about three times as hard and from another seed. In rev-vdW-DF2 its top was over 0.1 eV lower (about 14% of a typical barrier) in 24, and that much higher in 11. Only 10 of the lower ones were converged saddles that lead to the products, and those were at most 0.5 eV lower.", "As a test of the program alone, VASP made r²SCAN+rVV10 single points on the same structures for 1099 steps of smaller fragments without spin. Its barriers differed from our DFT code's by a mean 0.004 eV (0.6% of their mean size), and by at most 0.03."], "outcome": "The top is a saddle that was converged on DFT's forces, with a negative curvature along its mode. DFT relaxations from its two sides gave the structures before and after it. Those could stop at 0.05 eV/Å, so either may be a shelf and no true minimum.", "top_above_the_reactants_eV": {"rev-vdW-DF2": 2.4, "r²SCAN+rVV10": 2.45, "optB88-vdW": 2.5, "RPBE": 3.16, "range": "0.76 eV, 29% of their mean size (0.10 eV without RPBE)"}, "reaction_energy_eV": {"rev-vdW-DF2": 2.1, "r²SCAN+rVV10": 2.04, "optB88-vdW": 2.29, "RPBE": 3.01, "range": "0.97 eV, 41% of their mean size (0.25 eV without RPBE)", "signs": "agree"}, "rates": {"about": "By transition-state theory, at kT/h over the highest in free energy of the top and the two sides, with no tunnelling, diffusion or count of equivalent paths. Where two fragments meet, a constant is per site, and is to be multiplied by both coverages. The adsorbate's atoms vibrate harmonically on a rigid slab, with imaginary modes and those under 50 cm⁻¹ raised to that, which understates the entropy of what is loosely bound.", "°C": [200, 300, 400], "forward": {"rev-vdW-DF2_zero_point_change_to_the_top_eV": -0.08, "rev-vdW-DF2_prefactor_over_the_top_at_300_°C_per_s": "2.2e+12", "log10_rate_constant_per_s": {"rev-vdW-DF2": [-12.5, -8.1, -5.0], "r²SCAN+rVV10": [-13.0, -8.5, -5.4], "optB88-vdW": [-13.5, -8.9, -5.7], "RPBE": [-20.5, -14.7, -10.7], "range": [8.0, 6.6, 5.7], "range_without_RPBE": [1.0, 0.8, 0.7]}}, "backward": {"rev-vdW-DF2_zero_point_change_to_the_top_eV": -0.02, "rev-vdW-DF2_prefactor_over_the_top_at_300_°C_per_s": "7.7e+13", "log10_rate_constant_per_s": {"rev-vdW-DF2": [10.9, 11.4, 11.9], "r²SCAN+rVV10": [9.7, 10.5, 11.0], "optB88-vdW": [11.8, 12.2, 12.5], "RPBE": [12.5, 12.8, 13.0], "range": [2.8, 2.3, 2.0], "range_without_RPBE": [2.1, 1.7, 1.5]}}}, "in_rev-vdW-DF2": {"apart": {"Al(acac)*": "Al to 3 Pt", "Al*": "Al to 3 Pt", "acac*": "O to 1 Pt (×2); C to 1 Pt (×2)"}, "along_the_path": {"before": {"eV_against_the_top_on_the_structures_mesh": -0.92, "parting_Al1–O7_Å": 1.79, "bonded": "Al to 3 Pt; C to 1 Pt; O to 1 Pt"}, "top": {"eV_against_the_top_on_the_structures_mesh": 0.0, "parting_Al1–O7_Å": 2.58, "bonded": "Al to 3 Pt; C to 1 Pt; O to 1 Pt"}, "after": {"eV_against_the_top_on_the_structures_mesh": -0.13, "parting_Al1–O7_Å": 3.39, "bonded": "Al to 3 Pt; O to 1 Pt (×2); C to 1 Pt"}}, "at_the_top": {"bonds_to_the_slab_Å": {"Al1–Pt(s)": [2.37, 2.38, 2.78], "C8–Pt(s)": [2.14], "O15–Pt(s)": [2.21]}, "own_bonds_Å": {"C2–C6": 1.51, "C6–O7": 1.26, "C6–C8": 1.5, "C8–C10": 1.49, "C10–C11": 1.5, "C10–O15": 1.25}, "bader_charge_e": 1.15, "bader_charges_e": {"Al1": 1.44, "C2": 0.0, "C6": 0.84, "O7": -1.15, "C8": -0.08, "C10": 0.88, "C11": 0.0, "O15": -1.06}, "work_function_eV": {"clean": 5.95, "with_it": 4.56}, "d_band_centre_of_the_bonded_atoms_when_clean_eV": -2.18, "largest_move_of_a_slab_atom_Å": 0.16, "wavenumbers_cm-1": "125i 49 64 81 91 111 122 134 166 191 201 251 261 302 367 436 478 533 591 639 817 871 943 965 977 995 1018 1141 1165 1301 1328 1332 1393 1400 1414 1418 1472 1528 2916 2935 2987 2995 3002 3041 3059", "structure_Å": "Al1 0.00 0.00 1.82; C2 1.15 -3.50 3.29; H3 1.71 -2.58 3.09; H4 0.96 -3.56 4.37; H5 1.76 -4.38 3.00; C6 -0.17 -3.48 2.58; O7 -0.77 -2.39 2.41; C8 -0.79 -4.80 2.25; H9 -0.18 -5.61 2.69; C10 -2.22 -4.97 2.65; C11 -2.51 -6.04 3.66; H12 -3.59 -6.11 3.84; H13 -1.97 -5.84 4.60; H14 -2.14 -7.01 3.28; O15 -3.16 -4.27 2.23; Pt(s) 0.84 2.03 0.12; Pt(s) -1.51 0.45 0.04; Pt(s) 1.29 -0.77 -0.01; Pt(s) -0.72 -5.13 0.14; Pt(s) -3.33 -4.02 0.04"}}, "run_times": ["a search for a fragment's poses with the learned potential PET-MAD (91 atoms): 974 s on 16 vCPUs (Intel Xeon).", "a search for a step's saddles with the learned potential PET-MAD (91 atoms): 4,032 s on 16 vCPUs (Intel Xeon).", "rev-vdW-DF2 search for a saddle and its ends in our DFT code, with the learned potential PET-MAD choosing the steps (91 atoms): 1,064 s on 16 vCPUs (AMD EPYC).", "rev-vdW-DF2 relaxation of a slab in our DFT code (76 atoms): 85 s on 16 vCPUs (Intel Xeon).", "rev-vdW-DF2 single point on a slab in our DFT code, with a search for lower electronic states, 3 runs (76 to 91 atoms): 26 to 618 s each on 16 vCPUs (AMD EPYC, Intel Xeon).", "r²SCAN+rVV10 single point on a slab in our DFT code, with a search for lower electronic states, 2 runs (76 to 91 atoms): 201 to 290 s each on 16 vCPUs (AMD EPYC).", "optB88-vdW single point on a slab in our DFT code, with a search for lower electronic states, 2 runs (76 to 91 atoms): 106 to 153 s each on 16 vCPUs (AMD EPYC, Intel Xeon).", "RPBE single point on a slab in our DFT code, with a search for lower electronic states, 2 runs (76 to 91 atoms): 88 to 91 s each on 16 vCPUs (AMD EPYC, Intel Xeon).", "searches for saddles and their ends with a learned potential, and not DFT (91 atoms): 34 s on one shared H100.", "rev-vdW-DF2 force constants of an adsorbate by finite differences in our DFT code, 3 runs (91 atoms): 844 to 1,329 s each on 16 vCPUs (AMD EPYC, Intel Xeon)."]}